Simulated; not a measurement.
{"series": "Gases splitting across Si–O in amorphous Al₂SiO₅", "what_changes": "the gas", "about": "These values are gathered from the members' own records, and the series may have further members that aren't given here. A pair of members is compared in the methods that have both. The methods disagree on it if two put it in opposite orders, each by more than any stated margin, and it's otherwise too close to tell if one is within that margin. Signs are counted likewise. A percentage is null where the mean size is within the margin. Agreement between methods doesn't show that they're right.", "quantities": [{"quantity": "the lowest top over the free gas, in eV", "methods_and_checks": ["Plane-wave PAW DFT in VASP 6.6.1, at Γ, in periodic amorphous cells with no surface, which a learned potential quenched or annealed and DFT relaxed. The learned potential PET-MAD searched the bonds, and r²SCAN+rVV10 repeated a few. The other methods are single points at its structures. A molecule H–Y splits across a bond M–X, to give M–Y and X–H. It reacts, with no second one to help it, and energies have no zero-point term. A top is a path's highest saddle, and its barrier counts from the lowest minimum found before it, inside the film. A lowest value is among the few bonds that DFT repeated, and a typical one is a mean over about three near the potential's median. Energies over the free gas include the strain of making room in a cell of fixed volume, which a surface would spare, and which can outweigh the bonds' own energies in a dense film or for a large molecule. At a metal, Y usually ends among several cations, of which M is only one and needn't be the nearest, so a film's different bonds can give much the same products. In a silicate X may have no second Si, so that the reaction there cuts no bridge between two Si. These reactions missed our thin check against measurements: the lowest energies of reaction were about 1.1 eV (530%) too low, the measured ones lay between our lowest and typical ones, and one of three orders was wrong. In small molecules all four functionals put such tops about 0.2 eV (15%) under CCSD(T)'s, so their agreement doesn't bound the error. A typical value is also unsure by about 0.2 eV (11 to 27%), from the choice of bonds. In films with a metal, a harder search moved values by up to 0.4 eV (about half their size), and a large molecule's typical ones by far more."], "members": [{"member": "H₂", "note": "M and X stay bonded.", "r²SCAN+rVV10": 1.42, "r²SCAN": 1.58, "rev-vdW-DF2": 1.26, "PBE0-D3(BJ)": 1.42}, {"member": "NH₃", "note": "M and X stay bonded.", "r²SCAN+rVV10": 0.52, "r²SCAN": 0.81, "rev-vdW-DF2": 0.79, "PBE0-D3(BJ)": 0.5}, {"member": "H₂O", "note": "M and X stay bonded.", "r²SCAN+rVV10": -0.44, "r²SCAN": -0.21, "rev-vdW-DF2": -0.13, "PBE0-D3(BJ)": -0.33}, {"member": "HF", "note": "Of the 7 bonds studied, the molecule splits at another bond first at 3. By the potential, the molecule splits at another bond first at 5 of 24 random bonds, so it may have easier ways to react. M and X stay bonded.", "r²SCAN+rVV10": -0.28, "r²SCAN": -0.09, "rev-vdW-DF2": -0.09, "PBE0-D3(BJ)": -0.08}, {"member": "HCl", "note": "Of the 6 bonds studied, the molecule splits at another bond first at 2 and falls apart with no barrier once it's put there at 1. The lowest start with no barrier lies about 1.0 eV over the free gas, in r²SCAN+rVV10. M and X stay bonded. With the gas taken from the path's start, the film relaxes to a form 0.13 eV over its first, so energies over the bare film may be too high by as much, and the barrier off by as much.", "r²SCAN+rVV10": 0.87, "r²SCAN": 1.19, "rev-vdW-DF2": 1.07, "PBE0-D3(BJ)": 0.88}], "agreement": {"margin": 0.1, "all methods": {"on_each_member's_sign": {"agree": 4, "disagree": 0, "too_close_to_tell": 1}, "on_each_pair's_order": {"agree": 9, "disagree": 0, "too_close_to_tell": 1}}, "r²SCAN against r²SCAN+rVV10": {"on_each_member's_sign": {"agree": 4, "disagree": 0, "too_close_to_tell": 1}, "on_each_pair's_order": {"agree": 10, "disagree": 0}, "mean_difference": 0.238, "mean_absolute_difference_as_percent_of_the_mean_size": 33.7, "mean_absolute_difference_in_changes_between_members_as_percent_of_their_mean_size": 8.6}, "rev-vdW-DF2 against r²SCAN+rVV10": {"on_each_member's_sign": {"agree": 4, "disagree": 0, "too_close_to_tell": 1}, "on_each_pair's_order": {"agree": 9, "disagree": 0, "too_close_to_tell": 1}, "mean_difference": 0.162, "mean_absolute_difference_as_percent_of_the_mean_size": 32.0, "mean_absolute_difference_in_changes_between_members_as_percent_of_their_mean_size": 20.9}, "PBE0-D3(BJ) against r²SCAN+rVV10": {"on_each_member's_sign": {"agree": 4, "disagree": 0, "too_close_to_tell": 1}, "on_each_pair's_order": {"agree": 10, "disagree": 0}, "mean_difference": 0.06, "mean_absolute_difference_as_percent_of_the_mean_size": 9.6, "mean_absolute_difference_in_changes_between_members_as_percent_of_their_mean_size": 11.3}}}, {"quantity": "the barrier at the bond with the lowest top, in eV", "methods_and_checks": ["Plane-wave PAW DFT in VASP 6.6.1, at Γ, in periodic amorphous cells with no surface, which a learned potential quenched or annealed and DFT relaxed. The learned potential PET-MAD searched the bonds, and r²SCAN+rVV10 repeated a few. The other methods are single points at its structures. A molecule H–Y splits across a bond M–X, to give M–Y and X–H. It reacts, with no second one to help it, and energies have no zero-point term. A top is a path's highest saddle, and its barrier counts from the lowest minimum found before it, inside the film. A lowest value is among the few bonds that DFT repeated, and a typical one is a mean over about three near the potential's median. Energies over the free gas include the strain of making room in a cell of fixed volume, which a surface would spare, and which can outweigh the bonds' own energies in a dense film or for a large molecule. At a metal, Y usually ends among several cations, of which M is only one and needn't be the nearest, so a film's different bonds can give much the same products. In a silicate X may have no second Si, so that the reaction there cuts no bridge between two Si. These reactions missed our thin check against measurements: the lowest energies of reaction were about 1.1 eV (530%) too low, the measured ones lay between our lowest and typical ones, and one of three orders was wrong. In small molecules all four functionals put such tops about 0.2 eV (15%) under CCSD(T)'s, so their agreement doesn't bound the error. A typical value is also unsure by about 0.2 eV (11 to 27%), from the choice of bonds. In films with a metal, a harder search moved values by up to 0.4 eV (about half their size), and a large molecule's typical ones by far more."], "members": [{"member": "H₂", "note": "M and X stay bonded.", "r²SCAN+rVV10": 1.34, "r²SCAN": 1.38, "rev-vdW-DF2": 1.14, "PBE0-D3(BJ)": 1.37}, {"member": "NH₃", "note": "M and X stay bonded.", "r²SCAN+rVV10": 1.25, "r²SCAN": 1.22, "rev-vdW-DF2": 1.41, "PBE0-D3(BJ)": 1.21}, {"member": "H₂O", "note": "M and X stay bonded.", "r²SCAN+rVV10": 0.33, "r²SCAN": 0.31, "rev-vdW-DF2": 0.51, "PBE0-D3(BJ)": 0.34}, {"member": "HF", "note": "Of the 7 bonds studied, the molecule splits at another bond first at 3. By the potential, the molecule splits at another bond first at 5 of 24 random bonds, so it may have easier ways to react. M and X stay bonded.", "r²SCAN+rVV10": 0.1, "r²SCAN": 0.1, "rev-vdW-DF2": 0.08, "PBE0-D3(BJ)": 0.12}, {"member": "HCl", "note": "Of the 6 bonds studied, the molecule splits at another bond first at 2 and falls apart with no barrier once it's put there at 1. M and X stay bonded. With the gas taken from the path's start, the film relaxes to a form 0.13 eV over its first, so energies over the bare film may be too high by as much, and the barrier off by as much.", "r²SCAN+rVV10": 0.6, "r²SCAN": 0.61, "rev-vdW-DF2": 0.6, "PBE0-D3(BJ)": 0.59}], "agreement": {"margin": 0.1, "all methods": {"on_each_member's_sign": {"agree": 4, "disagree": 0, "too_close_to_tell": 1}, "on_each_pair's_order": {"agree": 8, "disagree": 1, "too_close_to_tell": 1}}, "r²SCAN against r²SCAN+rVV10": {"on_each_member's_sign": {"agree": 4, "disagree": 0, "too_close_to_tell": 1}, "on_each_pair's_order": {"agree": 9, "disagree": 0, "too_close_to_tell": 1}, "mean_difference": 0.0, "mean_absolute_difference_as_percent_of_the_mean_size": 2.8, "mean_absolute_difference_in_changes_between_members_as_percent_of_their_mean_size": 5.0}, "rev-vdW-DF2 against r²SCAN+rVV10": {"on_each_member's_sign": {"agree": 4, "disagree": 0, "too_close_to_tell": 1}, "on_each_pair's_order": {"agree": 8, "disagree": 0, "too_close_to_tell": 2}, "mean_difference": 0.024, "mean_absolute_difference_as_percent_of_the_mean_size": 15.5, "mean_absolute_difference_in_changes_between_members_as_percent_of_their_mean_size": 27.6}, "PBE0-D3(BJ) against r²SCAN+rVV10": {"on_each_member's_sign": {"agree": 4, "disagree": 0, "too_close_to_tell": 1}, "on_each_pair's_order": {"agree": 9, "disagree": 0, "too_close_to_tell": 1}, "mean_difference": 0.002, "mean_absolute_difference_as_percent_of_the_mean_size": 3.0, "mean_absolute_difference_in_changes_between_members_as_percent_of_their_mean_size": 5.0}}}, {"quantity": "the lowest energy of reaction, in eV", "methods_and_checks": ["Plane-wave PAW DFT in VASP 6.6.1, at Γ, in periodic amorphous cells with no surface, which a learned potential quenched or annealed and DFT relaxed. The learned potential PET-MAD searched the bonds, and r²SCAN+rVV10 repeated a few. The other methods are single points at its structures. A molecule H–Y splits across a bond M–X, to give M–Y and X–H. It reacts, with no second one to help it, and energies have no zero-point term. A top is a path's highest saddle, and its barrier counts from the lowest minimum found before it, inside the film. A lowest value is among the few bonds that DFT repeated, and a typical one is a mean over about three near the potential's median. Energies over the free gas include the strain of making room in a cell of fixed volume, which a surface would spare, and which can outweigh the bonds' own energies in a dense film or for a large molecule. At a metal, Y usually ends among several cations, of which M is only one and needn't be the nearest, so a film's different bonds can give much the same products. In a silicate X may have no second Si, so that the reaction there cuts no bridge between two Si. These reactions missed our thin check against measurements: the lowest energies of reaction were about 1.1 eV (530%) too low, the measured ones lay between our lowest and typical ones, and one of three orders was wrong. In small molecules all four functionals put such tops about 0.2 eV (15%) under CCSD(T)'s, so their agreement doesn't bound the error. A typical value is also unsure by about 0.2 eV (11 to 27%), from the choice of bonds. In films with a metal, a harder search moved values by up to 0.4 eV (about half their size), and a large molecule's typical ones by far more."], "members": [{"member": "H₂", "r²SCAN+rVV10": 0.47, "r²SCAN": 0.56, "rev-vdW-DF2": 0.61, "PBE0-D3(BJ)": 0.31}, {"member": "NH₃", "r²SCAN+rVV10": -0.58, "r²SCAN": -0.25, "rev-vdW-DF2": -0.6, "PBE0-D3(BJ)": -0.53}, {"member": "H₂O", "r²SCAN+rVV10": -1.08, "r²SCAN": -0.87, "rev-vdW-DF2": -0.83, "PBE0-D3(BJ)": -1.03}, {"member": "HF", "r²SCAN+rVV10": -1.21, "r²SCAN": -1.03, "rev-vdW-DF2": -0.97, "PBE0-D3(BJ)": -1.0}, {"member": "HCl", "r²SCAN+rVV10": 0.01, "r²SCAN": 0.33, "rev-vdW-DF2": 0.2, "PBE0-D3(BJ)": -0.04}], "agreement": {"margin": 0.1, "all methods": {"on_each_member's_sign": {"agree": 4, "disagree": 0, "too_close_to_tell": 1}, "on_each_pair's_order": {"agree": 9, "disagree": 0, "too_close_to_tell": 1}}, "r²SCAN against r²SCAN+rVV10": {"on_each_member's_sign": {"agree": 4, "disagree": 0, "too_close_to_tell": 1}, "on_each_pair's_order": {"agree": 10, "disagree": 0}, "mean_difference": 0.226, "mean_absolute_difference_as_percent_of_the_mean_size": 33.7, "mean_absolute_difference_in_changes_between_members_as_percent_of_their_mean_size": 13.9}, "rev-vdW-DF2 against r²SCAN+rVV10": {"on_each_member's_sign": {"agree": 4, "disagree": 0, "too_close_to_tell": 1}, "on_each_pair's_order": {"agree": 10, "disagree": 0}, "mean_difference": 0.16, "mean_absolute_difference_as_percent_of_the_mean_size": 25.1, "mean_absolute_difference_in_changes_between_members_as_percent_of_their_mean_size": 14.4}, "PBE0-D3(BJ) against r²SCAN+rVV10": {"on_each_member's_sign": {"agree": 4, "disagree": 0, "too_close_to_tell": 1}, "on_each_pair's_order": {"agree": 9, "disagree": 0, "too_close_to_tell": 1}, "mean_difference": 0.02, "mean_absolute_difference_as_percent_of_the_mean_size": 15.5, "mean_absolute_difference_in_changes_between_members_as_percent_of_their_mean_size": 18.9}}}, {"quantity": "a typical top over the free gas, in eV", "methods_and_checks": ["Plane-wave PAW DFT in VASP 6.6.1, at Γ, in periodic amorphous cells with no surface, which a learned potential quenched or annealed and DFT relaxed. The learned potential PET-MAD searched the bonds, and r²SCAN+rVV10 repeated a few. The other methods are single points at its structures. A molecule H–Y splits across a bond M–X, to give M–Y and X–H. It reacts, with no second one to help it, and energies have no zero-point term. A top is a path's highest saddle, and its barrier counts from the lowest minimum found before it, inside the film. A lowest value is among the few bonds that DFT repeated, and a typical one is a mean over about three near the potential's median. Energies over the free gas include the strain of making room in a cell of fixed volume, which a surface would spare, and which can outweigh the bonds' own energies in a dense film or for a large molecule. At a metal, Y usually ends among several cations, of which M is only one and needn't be the nearest, so a film's different bonds can give much the same products. In a silicate X may have no second Si, so that the reaction there cuts no bridge between two Si. These reactions missed our thin check against measurements: the lowest energies of reaction were about 1.1 eV (530%) too low, the measured ones lay between our lowest and typical ones, and one of three orders was wrong. In small molecules all four functionals put such tops about 0.2 eV (15%) under CCSD(T)'s, so their agreement doesn't bound the error. A typical value is also unsure by about 0.2 eV (11 to 27%), from the choice of bonds. In films with a metal, a harder search moved values by up to 0.4 eV (about half their size), and a large molecule's typical ones by far more."], "members": [{"member": "H₂", "note": "It's over 3 bonds. M and X stay bonded at 1 of them.", "r²SCAN+rVV10": 2.71, "r²SCAN": 2.81, "rev-vdW-DF2": 2.7, "PBE0-D3(BJ)": 2.62}, {"member": "NH₃", "note": "It's over 3 bonds. M and X stay bonded at 3 of them. A doubt at one of them: The path's stretches weren't all joined by saddles' own descents, so it may have a further hump.", "r²SCAN+rVV10": 2.16, "r²SCAN": 2.46, "rev-vdW-DF2": 2.22, "PBE0-D3(BJ)": 2.11}, {"member": "H₂O", "note": "It's over 3 bonds. M and X stay bonded at 2 of them. A doubt at one of them: The path's stretches weren't all joined by saddles' own descents, so it may have a further hump. A doubt at one of them: The path's own end is only 0.06 eV under its top, so the way on to the products' lowest form may pass higher. A doubt at one of them: The path's stretches weren't all joined by saddles' own descents, so it may have a further hump.", "r²SCAN+rVV10": 1.32, "r²SCAN": 1.57, "rev-vdW-DF2": 1.35, "PBE0-D3(BJ)": 1.43}, {"member": "HF", "note": "It's over 2 bonds. Of the 3 typical bonds studied, the molecule splits at another bond first at 1. A doubt at one of them: With the gas taken from the path's start, the film relaxes to a form 0.14 eV over its first, so energies over the bare film may be too high by as much, and the barrier off by as much.", "r²SCAN+rVV10": 0.93, "r²SCAN": 1.13, "rev-vdW-DF2": 0.98, "PBE0-D3(BJ)": 1.13}, {"member": "HCl", "note": "It's over 2 bonds. The potential found a path of this reaction's own at only 12 of 24 random bonds. Of the 3 typical bonds studied, the molecule splits at another bond first at 1. A doubt at one of them: With the gas taken from the path's start, the film relaxes to a form 0.13 eV over its first, so energies over the bare film may be too high by as much, and the barrier off by as much. A doubt at one of them: With the gas taken from the path's start, the film relaxes to a form 0.11 eV over its first, so energies over the bare film may be too high by as much, and the barrier off by as much.", "r²SCAN+rVV10": 2.08, "r²SCAN": 2.42, "rev-vdW-DF2": 2.03, "PBE0-D3(BJ)": 2.09}], "agreement": {"margin": 0.1, "all methods": {"on_each_member's_sign": {"agree": 5, "disagree": 0}, "on_each_pair's_order": {"agree": 9, "disagree": 0, "too_close_to_tell": 1}}, "r²SCAN against r²SCAN+rVV10": {"on_each_member's_sign": {"agree": 5, "disagree": 0}, "on_each_pair's_order": {"agree": 9, "disagree": 0, "too_close_to_tell": 1}, "mean_difference": 0.238, "mean_absolute_difference_as_percent_of_the_mean_size": 12.9, "mean_absolute_difference_in_changes_between_members_as_percent_of_their_mean_size": 13.2}, "rev-vdW-DF2 against r²SCAN+rVV10": {"on_each_member's_sign": {"agree": 5, "disagree": 0}, "on_each_pair's_order": {"agree": 9, "disagree": 0, "too_close_to_tell": 1}, "mean_difference": 0.016, "mean_absolute_difference_as_percent_of_the_mean_size": 2.2, "mean_absolute_difference_in_changes_between_members_as_percent_of_their_mean_size": 6.4}, "PBE0-D3(BJ) against r²SCAN+rVV10": {"on_each_member's_sign": {"agree": 5, "disagree": 0}, "on_each_pair's_order": {"agree": 9, "disagree": 0, "too_close_to_tell": 1}, "mean_difference": 0.036, "mean_absolute_difference_as_percent_of_the_mean_size": 5.0, "mean_absolute_difference_in_changes_between_members_as_percent_of_their_mean_size": 16.8}}}, {"quantity": "a typical barrier, in eV", "methods_and_checks": ["Plane-wave PAW DFT in VASP 6.6.1, at Γ, in periodic amorphous cells with no surface, which a learned potential quenched or annealed and DFT relaxed. The learned potential PET-MAD searched the bonds, and r²SCAN+rVV10 repeated a few. The other methods are single points at its structures. A molecule H–Y splits across a bond M–X, to give M–Y and X–H. It reacts, with no second one to help it, and energies have no zero-point term. A top is a path's highest saddle, and its barrier counts from the lowest minimum found before it, inside the film. A lowest value is among the few bonds that DFT repeated, and a typical one is a mean over about three near the potential's median. Energies over the free gas include the strain of making room in a cell of fixed volume, which a surface would spare, and which can outweigh the bonds' own energies in a dense film or for a large molecule. At a metal, Y usually ends among several cations, of which M is only one and needn't be the nearest, so a film's different bonds can give much the same products. In a silicate X may have no second Si, so that the reaction there cuts no bridge between two Si. These reactions missed our thin check against measurements: the lowest energies of reaction were about 1.1 eV (530%) too low, the measured ones lay between our lowest and typical ones, and one of three orders was wrong. In small molecules all four functionals put such tops about 0.2 eV (15%) under CCSD(T)'s, so their agreement doesn't bound the error. A typical value is also unsure by about 0.2 eV (11 to 27%), from the choice of bonds. In films with a metal, a harder search moved values by up to 0.4 eV (about half their size), and a large molecule's typical ones by far more."], "members": [{"member": "H₂", "note": "It's over 3 bonds. M and X stay bonded at 1 of them.", "r²SCAN+rVV10": 2.66, "r²SCAN": 2.65, "rev-vdW-DF2": 2.59, "PBE0-D3(BJ)": 2.61}, {"member": "NH₃", "note": "It's over 3 bonds. M and X stay bonded at 3 of them. A doubt at one of them: The path's stretches weren't all joined by saddles' own descents, so it may have a further hump.", "r²SCAN+rVV10": 2.53, "r²SCAN": 2.54, "rev-vdW-DF2": 2.45, "PBE0-D3(BJ)": 2.49}, {"member": "H₂O", "note": "It's over 3 bonds. M and X stay bonded at 2 of them. A doubt at one of them: The path's stretches weren't all joined by saddles' own descents, so it may have a further hump. A doubt at one of them: The path's own end is only 0.06 eV under its top, so the way on to the products' lowest form may pass higher. A doubt at one of them: The path's stretches weren't all joined by saddles' own descents, so it may have a further hump.", "r²SCAN+rVV10": 2.35, "r²SCAN": 2.36, "rev-vdW-DF2": 2.19, "PBE0-D3(BJ)": 2.35}, {"member": "HF", "note": "It's over 2 bonds. Of the 3 typical bonds studied, the molecule splits at another bond first at 1. A doubt at one of them: With the gas taken from the path's start, the film relaxes to a form 0.14 eV over its first, so energies over the bare film may be too high by as much, and the barrier off by as much.", "r²SCAN+rVV10": 1.42, "r²SCAN": 1.41, "rev-vdW-DF2": 1.39, "PBE0-D3(BJ)": 1.4}, {"member": "HCl", "note": "It's over 2 bonds. The potential found a path of this reaction's own at only 12 of 24 random bonds. Of the 3 typical bonds studied, the molecule splits at another bond first at 1. A doubt at one of them: With the gas taken from the path's start, the film relaxes to a form 0.13 eV over its first, so energies over the bare film may be too high by as much, and the barrier off by as much. A doubt at one of them: With the gas taken from the path's start, the film relaxes to a form 0.11 eV over its first, so energies over the bare film may be too high by as much, and the barrier off by as much.", "r²SCAN+rVV10": 2.14, "r²SCAN": 2.16, "rev-vdW-DF2": 1.93, "PBE0-D3(BJ)": 2.12}], "agreement": {"margin": 0.1, "all methods": {"on_each_member's_sign": {"agree": 5, "disagree": 0}, "on_each_pair's_order": {"agree": 10, "disagree": 0}}, "r²SCAN against r²SCAN+rVV10": {"on_each_member's_sign": {"agree": 5, "disagree": 0}, "on_each_pair's_order": {"agree": 10, "disagree": 0}, "mean_difference": 0.004, "mean_absolute_difference_as_percent_of_the_mean_size": 0.5, "mean_absolute_difference_in_changes_between_members_as_percent_of_their_mean_size": 2.8}, "rev-vdW-DF2 against r²SCAN+rVV10": {"on_each_member's_sign": {"agree": 5, "disagree": 0}, "on_each_pair's_order": {"agree": 10, "disagree": 0}, "mean_difference": -0.11, "mean_absolute_difference_as_percent_of_the_mean_size": 5.0, "mean_absolute_difference_in_changes_between_members_as_percent_of_their_mean_size": 15.7}, "PBE0-D3(BJ) against r²SCAN+rVV10": {"on_each_member's_sign": {"agree": 5, "disagree": 0}, "on_each_pair's_order": {"agree": 10, "disagree": 0}, "mean_difference": -0.026, "mean_absolute_difference_as_percent_of_the_mean_size": 1.2, "mean_absolute_difference_in_changes_between_members_as_percent_of_their_mean_size": 4.2}}}, {"quantity": "a typical energy of reaction, in eV", "methods_and_checks": ["Plane-wave PAW DFT in VASP 6.6.1, at Γ, in periodic amorphous cells with no surface, which a learned potential quenched or annealed and DFT relaxed. The learned potential PET-MAD searched the bonds, and r²SCAN+rVV10 repeated a few. The other methods are single points at its structures. A molecule H–Y splits across a bond M–X, to give M–Y and X–H. It reacts, with no second one to help it, and energies have no zero-point term. A top is a path's highest saddle, and its barrier counts from the lowest minimum found before it, inside the film. A lowest value is among the few bonds that DFT repeated, and a typical one is a mean over about three near the potential's median. Energies over the free gas include the strain of making room in a cell of fixed volume, which a surface would spare, and which can outweigh the bonds' own energies in a dense film or for a large molecule. At a metal, Y usually ends among several cations, of which M is only one and needn't be the nearest, so a film's different bonds can give much the same products. In a silicate X may have no second Si, so that the reaction there cuts no bridge between two Si. These reactions missed our thin check against measurements: the lowest energies of reaction were about 1.1 eV (530%) too low, the measured ones lay between our lowest and typical ones, and one of three orders was wrong. In small molecules all four functionals put such tops about 0.2 eV (15%) under CCSD(T)'s, so their agreement doesn't bound the error. A typical value is also unsure by about 0.2 eV (11 to 27%), from the choice of bonds. In films with a metal, a harder search moved values by up to 0.4 eV (about half their size), and a large molecule's typical ones by far more."], "members": [{"member": "H₂", "note": "It's over 3 bonds. M and X stay bonded at 1 of them.", "r²SCAN+rVV10": 1.53, "r²SCAN": 1.66, "rev-vdW-DF2": 1.44, "PBE0-D3(BJ)": 1.43}, {"member": "NH₃", "note": "It's over 3 bonds. M and X stay bonded at 3 of them.", "r²SCAN+rVV10": 1.21, "r²SCAN": 1.5, "rev-vdW-DF2": 1.33, "PBE0-D3(BJ)": 1.12}, {"member": "H₂O", "note": "It's over 3 bonds. M and X stay bonded at 2 of them.", "r²SCAN+rVV10": 0.62, "r²SCAN": 0.88, "rev-vdW-DF2": 0.67, "PBE0-D3(BJ)": 0.73}, {"member": "HF", "note": "It's over 3 bonds. A doubt at one of them: With the gas taken from the path's start, the film relaxes to a form 0.14 eV over its first, so energies over the bare film may be too high by as much, and the barrier off by as much.", "r²SCAN+rVV10": -0.06, "r²SCAN": 0.12, "rev-vdW-DF2": 0.13, "PBE0-D3(BJ)": 0.07}, {"member": "HCl", "note": "It's over 3 bonds. The potential found a path of this reaction's own at only 12 of 24 random bonds. A doubt at one of them: With the gas taken from the path's start, the film relaxes to a form 0.13 eV over its first, so energies over the bare film may be too high by as much, and the barrier off by as much. A doubt at one of them: With the gas taken from the path's start, the film relaxes to a form 0.11 eV over its first, so energies over the bare film may be too high by as much, and the barrier off by as much.", "r²SCAN+rVV10": 1.55, "r²SCAN": 1.89, "rev-vdW-DF2": 1.6, "PBE0-D3(BJ)": 1.53}], "agreement": {"margin": 0.1, "all methods": {"on_each_member's_sign": {"agree": 4, "disagree": 0, "too_close_to_tell": 1}, "on_each_pair's_order": {"agree": 9, "disagree": 0, "too_close_to_tell": 1}}, "r²SCAN against r²SCAN+rVV10": {"on_each_member's_sign": {"agree": 4, "disagree": 0, "too_close_to_tell": 1}, "on_each_pair's_order": {"agree": 9, "disagree": 0, "too_close_to_tell": 1}, "mean_difference": 0.24, "mean_absolute_difference_as_percent_of_the_mean_size": 24.1, "mean_absolute_difference_in_changes_between_members_as_percent_of_their_mean_size": 12.8}, "rev-vdW-DF2 against r²SCAN+rVV10": {"on_each_member's_sign": {"agree": 4, "disagree": 0, "too_close_to_tell": 1}, "on_each_pair's_order": {"agree": 9, "disagree": 0, "too_close_to_tell": 1}, "mean_difference": 0.064, "mean_absolute_difference_as_percent_of_the_mean_size": 10.1, "mean_absolute_difference_in_changes_between_members_as_percent_of_their_mean_size": 15.3}, "PBE0-D3(BJ) against r²SCAN+rVV10": {"on_each_member's_sign": {"agree": 4, "disagree": 0, "too_close_to_tell": 1}, "on_each_pair's_order": {"agree": 9, "disagree": 0, "too_close_to_tell": 1}, "mean_difference": 0.006, "mean_absolute_difference_as_percent_of_the_mean_size": 9.1, "mean_absolute_difference_in_changes_between_members_as_percent_of_their_mean_size": 16.0}}}]}